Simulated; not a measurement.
{"formula": "C20H26N4", "space_group": "P-1", "property": "Bader charges", "method": {"name": "r²SCAN+rVV10, with Bader's analysis of the density", "program": "our DFT code", "known_error": "In our tests on over 100 crystals, our DFT code's and VASP's mean charges of an element differed by 0.01 e in the median, and by about 0.3 e at most, in perchlorates, where our DFT code's match a calculation with all the electrons."}, "notes": ["Sites are numbered by element in the order of the structure's list, and are given only where an element's atoms differ by 0.05 e or more.", "A Bader charge is not an oxidation state: in a salt it's usually smaller, and in an alloy it also counts how the atoms share the space.", "Our own script averages the atoms' charges, and gives any maximum of the density on a bond between two like atoms of a non-metal or metalloid to those atoms.", "The remaining notes are on the crystal's structure and ground state.", "In a crystal of molecules, the gap in r²SCAN+rVV10 was typically 35 to 45% narrower than by G₀W₀ in our tests."], "structure": {"cell": {"a": 6.785, "b": 7.72, "c": 9.708, "alpha": 67.97, "beta": 90.55, "gamma": 64.77}, "sites": [["C", "2i", 0.0136, 0.3966, 0.3772], ["C", "2i", 0.1092, 0.5123, 0.2821], ["C", "2i", 0.176, 0.0268, 0.1297], ["C", "2i", 0.2488, 0.3811, 0.2208], ["C", "2i", 0.3114, 0.4907, 0.9548], ["C", "2i", 0.3357, 0.0021, 0.2562], ["C", "2i", 0.3676, 0.8164, 0.4033], ["C", "2i", 0.3802, 0.4359, 0.1078], ["C", "2i", 0.4304, 0.5532, 0.8484], ["C", "2i", 0.4377, 0.0368, 0.7855], ["H", "2i", 0.0155, 0.0518, 0.1619], ["H", "2i", 0.0817, 0.67, 0.258], ["H", "2i", 0.1063, 0.5581, 0.5544], ["H", "2i", 0.163, 0.4859, 0.9182], ["H", "2i", 0.1484, 0.1606, 0.0239], ["H", "2i", 0.2104, 0.8392, 0.4395], ["H", "2i", 0.2459, 0.8845, 0.1091], ["H", "2i", 0.329, 0.0393, 0.7001], ["H", "2i", 0.3614, 0.1912, 0.7888], ["H", "2i", 0.3725, 0.5993, 0.7297], ["H", "2i", 0.439, 0.6734, 0.3838], ["H", "2i", 0.4493, 0.9207, 0.8963], ["H", "2i", 0.4828, 0.797, 0.4939], ["N", "2i", 0.0884, 0.2073, 0.3773], ["N", "2i", 0.2333, 0.1974, 0.2829]], "relaxed_in": "r²SCAN+rVV10", "starting_structure": "a measured one from the Crystallography Open Database"}, "values": {"mean_charges_e": {"C": 0.11, "H": 0.04, "N": -0.77}, "charges_of_unlike_sites_e": {"C1": 0.5, "C2": -0.06, "C3": -0.03, "C4": 0.39, "C5": -0.04, "C6": 0.38, "C7": -0.03, "C8": 0.01, "C9": -0.03, "C10": -0.03, "H1": 0.02, "H2": 0.07, "H3": 0.07, "H4": 0.06, "H5": 0.01, "H6": 0.06, "H7": 0.02, "H8": 0.03, "H9": 0.02, "H10": 0.07, "H11": 0.0, "H12": 0.02, "H13": 0.02, "N1": -0.72, "N2": -0.82}, "mean_basin_volumes_Å3": {"C": 9.6, "H": 6.7, "N": 12.5}}, "ground_state": {"method": "r²SCAN+rVV10", "program": "our DFT code", "energy_above_hull_meV_per_atom": 154, "magnetic_order": "none"}, "notes_on_the_results": {"notes": ["The remaining notes are on the crystal's structure and ground state.", "Its volume ends 8% smaller than in the measured structure from which it began. The calculation leaves out thermal and zero-point expansion."]}, "run_times": {"this_property": ["Our DFT code, r²SCAN+rVV10 single point with Bader charges (50 atoms, 100 k-points): 30 s on 16 vCPUs (AMD EPYC)."]}}